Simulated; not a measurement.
{"material": "amorphous B₀.₅Be₀.₅O₀.₉₁N₀.₂₃ on 4H-SiC", "family": "amorphous insulators on GaN and silicon carbide", "design": {"channel": "4H-SiC", "host": "B", "guest": "Be", "share": 0.5, "nitrogen": 0.2}, "what": "one cell of amorphous B₀.₅Be₀.₅O₀.₉₁N₀.₂₃", "formula": "Be34B34N16O61", "method": "Quenched from the melt with the learned potential PET-MAD, which also gave the vibrations, and relaxed with its cell in r²SCAN (our DFT code). The gap with vibrations is from one snapshot, so its difference from the gap at rest is noisy. A gap is at Γ. It passes over one filled level for every 20 anions, and up to as many empty ones that are spread over fewer than ten atoms. The optical permittivity is from r²SCAN in VASP.", "check_against_measurements": {"summary": "Barriers for holes were compared with 18 photoemission values from three groups, mostly of simple oxides on GaN. A change of insulator within one group's values was 0.63 eV off, against 1.03 eV for predicting no change, but among the metal oxides alone it was hardly better than predicting no change. Barriers for electrons failed the same check (1.6 eV off, no better than no change), and oxynitrides, the interface's own dipole and the other properties are unchecked.", "properties": {"barrier for holes": {"bar": "missed, with an error in a change of 0.63 eV, where 0.5 was allowed and predicting no change gives 1.03", "least_change_taken_as_resolved": "0.65 eV"}}, "failed": {"barrier for electrons": "an error in a change of 1.63 eV, against a bar of 0.50 and 1.60 for predicting no change"}}, "known_limit": "Against 12 measured cases on GaN and SiC, ten of this method's conduction edges were within about 0.8 eV, as often high as low. MgO's was about 3 eV too low, and that of an oxide of Al and Ti 1.5 eV too high. So a change in the barrier for electrons between insulators was no better than predicting none.", "caveats": ["By our own rule, a cell is partly crystallised if its cations' strongest Bragg peak is over half a perfect crystal's. Glassy ones have 0.15 to 0.4 of it, and some lie between.", "The hybrid's gaps of these glasses can miss those of real films by about 2 eV either way. Silica's is 9.9 eV against a measured 8.9 (Afanas'ev and Stesmans, 2000), and MgO's barriers on GaN are 2.3 eV for holes and 0.1 for electrons, against a measured 1.2 and 2.8 (Supardan and colleagues, 2019)."], "quench_ps": 14.7, "partly_crystallised": false, "density_g_cm3": 2.029, "optical_permittivity_zz": 2.588, "gap_ev": {"r2scan": 5.0, "hse06": 6.016, "dielectric_dependent_pbe0": 7.972, "dielectric_dependent_pbe0_with_vibrations": 7.547}, "cations": {"B": {"anions_around": 3.029, "median_bond_angstrom": 1.406}, "Be": {"anions_around": 3.412, "median_bond_angstrom": 1.62}}, "largest_force_left_ev_angstrom": 0.044, "structure_from_learned_potential": {"lattice_angstrom": [[11.549, 0.0, 0.0], [0.0, 11.549, 0.0], [0.0, 0.0, 11.549]], "sites_fractional": [["O", 0.6478, 0.1864, 0.24], ["N", 0.7068, 0.7287, 0.9767], ["O", 0.3225, 0.4963, 0.6301], ["Be", 0.7646, 0.9446, 0.7503], ["O", 0.7091, 0.294, 0.576], ["N", 0.7402, 0.0294, 0.3593], ["N", 0.1004, 0.8611, 0.0468], ["O", 0.1578, 0.601, 0.601], ["O", 0.5714, 0.1223, 0.503], ["N", 0.2569, 0.5771, 0.8498], ["Be", 0.7565, 0.5433, 0.7195], ["O", 0.8808, 0.4584, 0.4113], ["O", 0.8173, 0.2558, 0.369], ["B", 0.8927, 0.9934, 0.5779], ["B", 0.3654, 0.5727, 0.9071], ["N", 0.576, 0.5588, 0.156], ["O", 0.3345, 0.6481, 0.2072], ["B", 0.164, 0.9025, 0.9626], ["N", 0.3607, 0.0733, 0.5317], ["B", 0.1591, 0.5337, 0.9081], ["Be", 0.3014, 0.0514, 0.8576], ["O", 0.3751, 0.5172, 0.0189], ["O", 0.6721, 0.9967, 0.1618], ["Be", 0.633, 0.012, 0.4521], ["O", 0.3443, 0.1111, 0.7421], ["B", 0.9607, 0.0317, 0.7973], ["B", 0.9142, 0.3399, 0.3787], ["B", 0.29, 0.4326, 0.0552], ["N", 0.079, 0.7231, 0.2264], ["B", 0.9387, 0.5207, 0.8507], ["Be", 0.1543, 0.6748, 0.4864], ["O", 0.063, 0.7713, 0.4405], ["B", 0.3747, 0.1506, 0.2922], ["Be", 0.8392, 0.5411, 0.5028], ["O", 0.0816, 0.2728, 0.0993], ["O", 0.625, 0.4556, 0.941], ["N", 0.8328, 0.9048, 0.0541], ["B", 0.7726, 0.7977, 0.0591], ["O", 0.7118, 0.6125, 0.3189], ["Be", 0.924, 0.769, 0.4728], ["Be", 0.5559, 0.8981, 0.6238], ["Be", 0.0747, 0.3704, 0.2131], ["Be", 0.817, 0.1327, 0.4163], ["Be", 0.1149, 0.3346, 0.9844], ["O", 0.869, 0.4542, 0.913], ["Be", 0.5775, 0.3194, 0.945], ["B", 0.6619, 0.5315, 0.2451], ["O", 0.1824, 0.336, 0.3069], ["O", 0.7011, 0.2634, 0.9126], ["O", 0.84, 0.7755, 0.3503], ["O", 0.8747, 0.9004, 0.5055], ["O", 0.7493, 0.5005, 0.5854], ["O", 0.4664, 0.6131, 0.8683], ["O", 0.2338, 0.641, 0.3868], ["O", 0.9026, 0.655, 0.5533], ["Be", 0.8022, 0.9016, 0.3886], ["O", 0.567, 0.1732, 0.7109], ["B", 0.2634, 0.1118, 0.4606], ["Be", 0.352, 0.6739, 0.3363], ["O", 0.5499, 0.3178, 0.0798], ["O", 0.1763, 0.177, 0.489], ["Be", 0.5879, 0.5665, 0.874], ["B", 0.76, 0.999, 0.078], ["B", 0.9358, 0.6627, 0.6708], ["Be", 0.9557, 0.2122, 0.567], ["B", 0.6388, 0.0835, 0.7368], ["B", 0.7951, 0.6927, 0.2718], ["Be", 0.0465, 0.3634, 0.5825], ["Be", 0.8639, 0.471, 0.2737], ["Be", 0.6524, 0.6639, 0.0907], ["O", 0.337, 0.1304, 0.9597], ["N", 0.897, 0.9815, 0.6999], ["O", 0.9773, 0.9415, 0.8749], ["B", 0.7173, 0.735, 0.8537], ["O", 0.7247, 0.4102, 0.7498], ["O", 0.8994, 0.6, 0.2288], ["B", 0.5202, 0.8059, 0.4327], ["O", 0.7816, 0.8237, 0.8028], ["O", 0.2782, 0.0823, 0.3376], ["N", 0.1246, 0.9054, 0.2686], ["B", 0.6858, 0.0706, 0.2534], ["B", 0.0796, 0.1499, 0.099], ["O", 0.302, 0.3159, 0.0123], ["B", 0.2161, 0.4972, 0.5813], ["B", 0.1031, 0.8341, 0.1654], ["N", 0.6693, 0.6413, 0.7801], ["N", 0.4214, 0.9275, 0.6792], ["O", 0.9957, 0.0808, 0.0675], ["O", 0.709, 0.074, 0.8342], ["O", 0.4819, 0.3476, 0.5388], ["O", 0.096, 0.5241, 0.2149], ["O", 0.1728, 0.4633, 0.0107], ["Be", 0.5864, 0.4453, 0.0718], ["Be", 0.4499, 0.4742, 0.6003], ["O", 0.0484, 0.5553, 0.874], ["Be", 0.7508, 0.3943, 0.8813], ["O", 0.4545, 0.2772, 0.8728], ["O", 0.6561, 0.9845, 0.6742], ["B", 0.4102, 0.8057, 0.6853], ["B", 0.73, 0.1518, 0.927], ["O", 0.0949, 0.3094, 0.8601], ["N", 0.9922, 0.2852, 0.6745], ["Be", 0.1412, 0.2963, 0.4347], ["Be", 0.2014, 0.6234, 0.2496], ["Be", 0.9242, 0.8501, 0.7791], ["Be", 0.4497, 0.1939, 0.7685], ["B", 0.018, 0.613, 0.2183], ["O", 0.9957, 0.1375, 0.8259], ["O", 0.1865, 0.0989, 0.1389], ["B", 0.0886, 0.8031, 0.3279], ["B", 0.7279, 0.3919, 0.633], ["O", 0.949, 0.3608, 0.2591], ["O", 0.5351, 0.5642, 0.6352], ["B", 0.3666, 0.2468, 0.948], ["Be", 0.5335, 0.2158, 0.1618], ["B", 0.0274, 0.2487, 0.7859], ["Be", 0.1872, 0.0245, 0.2521], ["N", 0.5821, 0.888, 0.4802], ["O", 0.9989, 0.294, 0.4592], ["O", 0.1606, 0.4063, 0.5309], ["Be", 0.5908, 0.2417, 0.5773], ["O", 0.7226, 0.4251, 0.2441], ["B", 0.3702, 0.03, 0.6504], ["O", 0.987, 0.7543, 0.7143], ["Be", 0.3103, 0.1264, 0.0953], ["O", 0.8939, 0.1016, 0.5237], ["B", 0.2863, 0.3892, 0.2861], ["N", 0.427, 0.2125, 0.3884], ["O", 0.8948, 0.5696, 0.7422], ["O", 0.5308, 0.7667, 0.6815], ["O", 0.3206, 0.738, 0.6831], ["Be", 0.9661, 0.9566, 0.0157], ["N", 0.4132, 0.1478, 0.1807], ["O", 0.7691, 0.1079, 0.0259], ["B", 0.5737, 0.6538, 0.6962], ["O", 0.4579, 0.727, 0.3918], ["B", 0.4555, 0.1277, 0.4773], ["Be", 0.2668, 0.6221, 0.7107], ["O", 0.3158, 0.4304, 0.1802], ["O", 0.7447, 0.738, 0.1664], ["B", 0.425, 0.3263, 0.434], ["Be", 0.4208, 0.5672, 0.1473], ["O", 0.2296, 0.9448, 0.8851], ["O", 0.3656, 0.4113, 0.3753], ["Be", 0.7243, 0.2922, 0.2806]]}, "structure_after_r2scan": {"lattice_angstrom": [[11.387, -0.06, -0.132], [-0.06, 11.375, -0.06], [-0.132, -0.06, 11.846]], "sites_fractional": [["O", 0.6451, 0.1881, 0.2393], ["N", 0.7202, 0.7288, 0.9751], ["O", 0.3155, 0.5134, 0.6245], ["Be", 0.7769, 0.9526, 0.7555], ["O", 0.7028, 0.288, 0.5839], ["N", 0.7328, 0.0356, 0.3659], ["N", 0.098, 0.8687, 0.0512], ["O", 0.1273, 0.5716, 0.5575], ["O", 0.5593, 0.1158, 0.5115], ["N", 0.276, 0.5661, 0.8514], ["Be", 0.7575, 0.5434, 0.7206], ["O", 0.873, 0.4689, 0.4164], ["O", 0.8098, 0.2634, 0.3781], ["B", 0.8948, 0.9974, 0.5817], ["B", 0.3776, 0.576, 0.9216], ["N", 0.5807, 0.5646, 0.1485], ["O", 0.3426, 0.6575, 0.2084], ["B", 0.1645, 0.895, 0.9651], ["N", 0.3446, 0.0749, 0.5291], ["B", 0.1717, 0.5263, 0.8997], ["Be", 0.2437, 0.0606, 0.8459], ["O", 0.3772, 0.5229, 0.0308], ["O", 0.6831, 0.9932, 0.1699], ["Be", 0.6276, 0.0142, 0.454], ["O", 0.3324, 0.0981, 0.7401], ["B", 0.0028, 0.019, 0.7858], ["B", 0.9087, 0.3491, 0.3901], ["B", 0.2894, 0.4347, 0.0625], ["N", 0.0807, 0.7277, 0.2233], ["B", 0.9484, 0.5153, 0.8372], ["Be", 0.1429, 0.6637, 0.4659], ["O", 0.057, 0.7711, 0.4321], ["B", 0.3722, 0.1478, 0.2889], ["Be", 0.8307, 0.5464, 0.5086], ["O", 0.0666, 0.2899, 0.1008], ["O", 0.6278, 0.4559, 0.9401], ["N", 0.8389, 0.9127, 0.0506], ["B", 0.7817, 0.8023, 0.0583], ["O", 0.7064, 0.6225, 0.3153], ["Be", 0.9199, 0.7743, 0.4722], ["Be", 0.5654, 0.8942, 0.6168], ["Be", 0.0679, 0.3779, 0.2197], ["Be", 0.8095, 0.1399, 0.4251], ["Be", 0.0985, 0.3457, 0.9869], ["O", 0.8799, 0.4524, 0.9036], ["Be", 0.575, 0.3153, 0.9453], ["B", 0.6601, 0.5379, 0.2421], ["O", 0.1748, 0.3388, 0.3135], ["O", 0.7001, 0.2627, 0.9093], ["O", 0.8364, 0.7838, 0.3521], ["O", 0.869, 0.9025, 0.5134], ["O", 0.7409, 0.5002, 0.5882], ["O", 0.4781, 0.6307, 0.897], ["O", 0.2354, 0.6437, 0.3774], ["O", 0.8941, 0.6632, 0.5556], ["Be", 0.7842, 0.9025, 0.401], ["O", 0.5595, 0.1647, 0.7169], ["B", 0.2492, 0.1008, 0.4496], ["Be", 0.3579, 0.6723, 0.3371], ["O", 0.5529, 0.3172, 0.0767], ["O", 0.149, 0.154, 0.4633], ["Be", 0.5956, 0.5731, 0.8817], ["B", 0.7624, 0.0027, 0.082], ["B", 0.9379, 0.6649, 0.6675], ["Be", 0.9596, 0.2122, 0.573], ["B", 0.6393, 0.0794, 0.7381], ["B", 0.7942, 0.7007, 0.2717], ["Be", 0.0636, 0.3537, 0.5917], ["Be", 0.8595, 0.4775, 0.2829], ["Be", 0.6607, 0.668, 0.0857], ["O", 0.302, 0.1335, 0.954], ["N", 0.9132, 0.9884, 0.7015], ["O", 0.9925, 0.9389, 0.8714], ["B", 0.7279, 0.7378, 0.8552], ["O", 0.7262, 0.4096, 0.7504], ["O", 0.8966, 0.6052, 0.2349], ["B", 0.5372, 0.7936, 0.4345], ["O", 0.7917, 0.8277, 0.8046], ["O", 0.278, 0.0724, 0.3318], ["N", 0.0994, 0.9186, 0.2675], ["B", 0.6855, 0.0723, 0.2579], ["B", 0.0688, 0.1653, 0.0927], ["O", 0.3084, 0.3186, 0.0215], ["B", 0.2113, 0.4886, 0.5687], ["B", 0.0938, 0.8436, 0.1664], ["N", 0.6748, 0.6427, 0.7848], ["N", 0.4279, 0.9266, 0.6576], ["O", 0.9926, 0.0975, 0.0384], ["O", 0.7137, 0.0707, 0.8345], ["O", 0.4731, 0.3457, 0.5406], ["O", 0.0916, 0.5261, 0.2096], ["O", 0.173, 0.4677, 0.0058], ["Be", 0.5865, 0.4469, 0.0673], ["Be", 0.4426, 0.4696, 0.6048], ["O", 0.0647, 0.5421, 0.8481], ["Be", 0.753, 0.3941, 0.8794], ["O", 0.4481, 0.2631, 0.8785], ["O", 0.6653, 0.9834, 0.6733], ["B", 0.4144, 0.8069, 0.6806], ["B", 0.7282, 0.1502, 0.9274], ["O", 0.1039, 0.29, 0.8731], ["N", 0.0145, 0.2702, 0.6819], ["Be", 0.1356, 0.2888, 0.4346], ["Be", 0.2047, 0.6311, 0.2438], ["Be", 0.9319, 0.8481, 0.7791], ["Be", 0.4412, 0.1752, 0.7773], ["B", 0.0158, 0.6169, 0.2165], ["O", 0.0954, 0.1005, 0.7913], ["O", 0.1704, 0.1164, 0.1464], ["B", 0.077, 0.8106, 0.3236], ["B", 0.7227, 0.39, 0.6366], ["O", 0.9454, 0.366, 0.2735], ["O", 0.5271, 0.552, 0.6631], ["B", 0.3529, 0.244, 0.9474], ["Be", 0.5292, 0.218, 0.1595], ["B", 0.068, 0.2299, 0.7813], ["Be", 0.1705, 0.0367, 0.252], ["N", 0.604, 0.8784, 0.4779], ["O", 0.9939, 0.3064, 0.4736], ["O", 0.1874, 0.3725, 0.5416], ["Be", 0.5812, 0.2367, 0.5841], ["O", 0.7182, 0.4294, 0.248], ["B", 0.3619, 0.0266, 0.6443], ["O", 0.9958, 0.7538, 0.7141], ["Be", 0.294, 0.1395, 0.093], ["O", 0.8878, 0.1066, 0.5297], ["B", 0.2805, 0.3905, 0.2879], ["N", 0.4246, 0.2088, 0.3873], ["O", 0.898, 0.5682, 0.7355], ["O", 0.5368, 0.7629, 0.675], ["O", 0.3236, 0.7373, 0.6935], ["Be", 0.971, 0.9628, 0.007], ["N", 0.405, 0.1514, 0.1783], ["O", 0.756, 0.1114, 0.0295], ["B", 0.576, 0.6513, 0.7042], ["O", 0.4689, 0.7121, 0.4012], ["B", 0.4434, 0.1256, 0.4784], ["Be", 0.2997, 0.6131, 0.7239], ["O", 0.3006, 0.4321, 0.1839], ["O", 0.7499, 0.7453, 0.1636], ["B", 0.4224, 0.3247, 0.4323], ["Be", 0.4324, 0.5878, 0.1431], ["O", 0.2312, 0.9295, 0.8874], ["O", 0.3679, 0.4119, 0.3716], ["Be", 0.7204, 0.296, 0.2838]]}, "run_times": ["r²SCAN and HSE06 on the channel's crystal in our DFT code (8 atoms): 8 s on 16 vCPUs (Intel Xeon).", "melt, quench and vibrations of the glass with PET-MAD, 6 runs (145 atoms): 2,279 to 2,402 s each on 4 vCPUs (AMD EPYC, Intel Xeon).", "r²SCAN relaxation of the glass in our DFT code, 6 runs (145 atoms): 237 to 448 s each on 16 vCPUs (Intel Xeon).", "levels of the glass in our DFT code, once with HSE06 and twice with dielectric-dependent PBE0, 6 runs (145 atoms): 210 to 900 s each on 16 vCPUs (Intel Xeon).", "melt and quench of the insulator on the channel with PET-MAD, 10 runs (316 atoms): 1,081 to 1,471 s each on 16 vCPUs (AMD EPYC, Intel Xeon).", "r²SCAN relaxation of the stack in our DFT code, 10 runs (412 atoms): 221 to 407 s each on 16 vCPUs (Intel Xeon)."]}